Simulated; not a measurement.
{"formula": "Ca6AlSb2", "space_group": "P-62m", "property": "magnetic ground state among collinear orders", "method": {"name": "r²SCAN+rVV10", "program": "dft", "known_error": "On metals with no moment on V to Ni or in an f shell in our tests, it told rightly whether a magnet has a net moment or is an antiferromagnet in 4 of 7, gave moments to 7 of 18 that have no magnetic order, and made weak magnets' moments several times too large. Its competing phases and elements may have used any of our builds. Put on one zero, their energies agreed within 0.13 meV per atom in nine of ten, but about one magnetic run in fifty ended in another state."}, "notes": ["The moments are spins alone, and a site's is that within a sphere whose radius is about 0.4 of its atom's shortest bond.", "A label such as Ca1 counts that element's sites, in the structure's order.", "The values with spin–orbit coupling rest on a further run, with no atom moved and the spins started along c. All the others leave it out.", "The polarisation is averaged over about 0.1 eV."], "caution": "Some of these results are doubtful; see the notes after them.", "structure": {"cell": {"a": 8.218, "c": 4.81}, "sites": [["Ca", "3f", 0.4116, 0, 0], ["Ca", "3g", 0.7497, 0, 0.5], ["Al", "1a", 0, 0, 0], ["Sb", "2d", "1/3", "2/3", 0.5]], "relaxed_in": "r²SCAN+rVV10", "starting_structure": "a calculated one from the Alexandria database"}, "values": {"magnetic_order": "ferromagnetic", "kind_of_order_is_decided_in_this_method": false, "net_moment_μB_per_formula_unit": 0.98, "magnetisation_T": 0.04, "site_moments_μB": {"Ca1": 0.07, "Ca2": 0.05, "Al": -0.06}, "spin_polarisation_at_fermi_level_percent": 90, "with_spin_orbit": {"net_spin_moment_μB_per_formula_unit": 0.97}, "without_it_on_the_same_k_points": {"net_spin_moment_μB_per_formula_unit": 0.97}, "list_of_orders": [{"order": "parallel spins", "energy_meV_per_magnetic_atom": 0}, {"order": "no moments", "energy_meV_per_magnetic_atom": 8.6}]}, "ground_state": {"method": "r²SCAN+rVV10", "program": "dft", "energy_above_hull_meV_per_atom": 30}, "notes_on_the_results": {"notes": ["By their coarse meshes of k-points, the list's energies can be several meV off.", "The magnetic order is undecided, since a rougher run with opposed spins, which are slight within the atomic spheres, ended near or below parallel spins and wasn't followed up. The values are for the lowest of the other states. DFT often gives a metal weak moments that the real one lacks, so this one's may not be real.", "No state is clearly lower than this one, of those found from seven collinear starts. The list's distances and energies, per Ca or Al atom, are from rougher runs with fewer k-points, on the structure relaxed from parallel spins. With the two compared states relaxed and with the full k-points, the best other state lies 9.4 meV per Ca or Al atom higher. One rougher run, whose opposed spins are slight within the atomic spheres, ended 2.9 meV per Ca or Al atom above parallel spins, and isn't counted among the other states. So parallel spins may lead by less or not at all.", "The minority spin has a gap of 0.25 eV, with the Fermi level within 0.05 eV of its upper edge."]}}